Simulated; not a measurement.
{"formula": "NaSr2DyF8", "space_group": "I-4m2", "property": "refractive index and optical absorption", "method": {"name": "r²SCAN by independent particles, moved to HSE06's gap, without excitons, local fields, phonons or spin–orbit coupling", "program": "our DFT code", "known_error": "We have no test with 4f electrons held in the core, and in our tests on 54 other crystals with direct gaps over 1.2 eV, it missed the refractive index measured below the gap by 3% on average."}, "notes": ["The 4f electrons of Dy are held in the core, so every transition from or to them is missing, and the real crystal can absorb light below these onsets.", "The onsets rest on HSE06's gap, which is too narrow in such halides, and leave out excitons, which lower a real edge and so take back part of that error. In our tests on five, that gap lay from 1.5 eV under the measured edge of absorption to 0.3 above it.", "The remaining notes are on the crystal's structure and ground state.", "Dy is calculated as trivalent, with its 4f electrons held in the core, so their moment and levels are left out. Its PAW file is pslibrary's, regenerated with an added f projector that was set by agreement with VASP.", "The gap in r²SCAN is usually too narrow, but the 4f levels that are left out, above all Pr's and Tb's, can really lie inside a wide gap, and make the real one narrower still."], "values": {"refractive_index_at_long_wavelengths": 1.46, "electronic_permittivity": 2.13, "refractive_index_at_589_nm": 1.47, "refractive_index_at_589_nm_by_polarisation": {"across c": 1.47, "along c": 1.46}, "birefringence_at_long_wavelengths": 0.002, "birefringence_at_589_nm": 0.002, "abbe_number": 100, "onset_of_direct_absorption_at_1_per_μm_eV": 9.31, "onset_above_band_gap_eV": 0.36, "onset_of_direct_absorption_at_10_per_μm_eV": 9.84, "direct_absorption_at_589_nm_per_μm": 0, "efficiency_of_an_ideal_solar_cell_0.5_μm_thick_by_direct_absorption_percent": 0.0}, "structure": {"cell": {"a": 5.607, "c": 11.215}, "sites": [["Na", "2a", 0, 0, 0], ["Sr", "2b", 0, 0, 0.5], ["Sr", "2c", 0, 0.5, 0.25], ["Dy", "2d", 0, 0.5, 0.75], ["F", "16j", 0.2361, 0.2645, 0.6317]], "relaxed_in": "r²SCAN", "starting_structure": "a calculated one from the Alexandria database"}, "ground_state": {"method": "r²SCAN", "program": "our DFT code", "energy_above_hull_meV_per_atom": 25, "magnetic_order_without_4f_moments": "none"}, "notes_on_the_results": {"notes": ["Every transition is moved up by 1.42 eV, which makes the least direct gap 8.98 eV, as in HSE06. The band gap in HSE06 is 8.95 eV, and without phonons nothing is absorbed between the two.", "The transition across r²SCAN's least direct gap, at Γ, is forbidden or nearly so: its Kane energy 2|p|²/m is under 0.01 eV. The first transition at that point whose mean Kane energy is 1 eV or more lies 0.33 eV higher.", "Direct absorption that is under 1 per μm, but can still matter in a thick piece, begins at the least direct gap of 8.98 eV.", "The polarisations' onsets lie close together: their spread, from where one reaches 1 per μm to where all do, is 0.02 eV.", "Up to 16 eV, the mean ε₂, smoothed by 0.1 eV, has a peak of 3.2 at 13.1 eV."]}, "run_times": {"this_property": ["Our DFT code, HSE06 single point with band energies (12 atoms, 32 k-points, bands at 3 k-points): 28 s on 16 vCPUs (Intel Xeon).", "Our DFT code, r²SCAN single point with independent-particle optics (12 atoms, 5×5×5 k-mesh, 109 bands, k·p interpolation between the k-points): 59 s on 4 vCPUs (Intel Xeon).", "Our DFT code, r²SCAN single point with independent-particle optics (12 atoms, 5×5×5 k-mesh, 1 k-point for the optics, 46 empty bands): 25 s on 4 vCPUs (Intel Xeon).", "Together these used 13 vCPU-minutes."]}}